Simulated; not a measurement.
{"formula": "InAlN2", "space_group": "Pmc2_1", "property": "self-trapping of a carrier as a small polaron", "of": {"carrier": "hole"}, "method": {"name": "r²SCAN supercell at one k-point, searched from several distortions in PBEsol, with the carrier's self-interaction avoided by taking its energy from an orbital of the distorted, neutral cell and its forces from a run with a twentieth of it, and corrected for the cell's size", "program": "VASP 6.6.1, with our DFT code for the permittivities, and pydefect 0.10.1 for the correction", "known_error": "In 34 cases in oxides and halides, of which only three were free holes, it agreed with measurement on whether a carrier traps itself."}, "notes": ["A starting distortion around a single atom was calculated for N and In, and for no other element.", "The remaining notes are on the crystal's structure and ground state.", "The gap in r²SCAN is typically 20 to 30% too narrow, by our tests."], "caution": "Some of these results are doubtful; see the notes after them.", "values": {"trapping_energy_eV": 0.0}, "structure": {"cell": {"a": 3.294, "b": 5.771, "c": 5.372}, "sites": [["In", "2a", 0, 0.176, 0], ["Al", "2b", 0.5, 0.3394, 0.4984], ["N", "2a", 0, 0.1893, 0.5937], ["N", "2b", 0.5, 0.3659, 0.1484]], "relaxed_in": "r²SCAN", "starting_structure": "an ordered model of a disordered alloy, made by putting other elements into a structure from the Materials Project or the Crystallography Open Database and relaxing it with the learned potential PET-OMat"}, "ground_state": {"method": "r²SCAN", "program": "our DFT code", "energy_above_hull_meV_per_atom": 39, "magnetic_order": "none"}, "notes_on_the_results": {"notes": ["The supercell has 64 atoms, and its images lie 10.3 Å apart. In that cell, at one mean-value k-point, away from Γ, VASP relaxed three starting distortions with PBEsol, and then with r²SCAN the lowest that stayed localised and the likeliest that didn't. In r²SCAN, at that k-point, the undistorted cell's highest filled orbital is 85% on N and 15% on In, counting only what lies within spheres about the atoms.", "No self-trapped hole was found. Held on and around one N (one with 2 Al and 2 In neighbours), it costs 0.06 eV more than a free hole at the valence-band top, and is on the verge of spreading out. So the trapping energy is given as 0, though that cost is within this method's error. A large polaron, wider than the cell, isn't ruled out.", "The remaining notes are on the crystal's structure and ground state.", "Another structure of this formula, one from the Materials Project in space group Pna2_1, lies 26 meV per atom below the crystal."]}, "run_times": {"this_property": ["Our DFT code, r²SCAN single point (8 atoms, 90 k-points): 6 s on 4 vCPUs (AMD EPYC).", "Our DFT code, r²SCAN DFPT Γ-point phonons, permittivity and Born charges with their ground state (8 atoms, 144 k-points, further k-points of its own for the field's response): 22 s on 16 vCPUs (AMD EPYC).", "pydefect, finite-size charge corrections, 3 runs: 2 s each on 4 vCPUs (AMD EPYC), summing to 6 s."]}}